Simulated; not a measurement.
{"series": "XPS lines: the passivants of one O vacancy (at O145, a vacancy of O) in a stack of amorphous Al₂O₃ on β-Ga₂O₃(-201), by the passivant", "what_changes": "the passivant. The atom with the hole differs too, as each member says", "about": "These values are gathered from the members' own records, and the series may have further members that aren't given here. A pair of members is compared in the methods that have both. The methods disagree on it if two put it in opposite orders, each by more than any stated margin, and it's otherwise too close to tell if one is within that margin. Signs are counted likewise. A percentage is null where the mean size is within the margin. Agreement between methods doesn't show that they're right.", "quantities": [{"quantity": "the change that the defect makes in an atom's Ga 2p binding energy, in eV, with the defect in charge +1", "methods_and_checks": ["XPS binding energies by ΔSCF in VASP 6.6.1, with plane waves to 420 eV and PAW potentials, in the screened hybrid HSE06, the meta-GGA r²SCAN and the GGA PBEsol, each self-consistent. A binding energy is the total energy with one core electron taken from one atom, less the ground state's, with the atoms held. The valence electrons relax about the hole. The hole is spherical and has no spin, and the other core electrons are frozen, so there are no multiplets, spin–orbit splittings, satellites or widths. The structures were relaxed beforehand in our DFT code's HSE06. The runs have the one k-point (¼, ¼, ¼). The electron leaves the cell, and the hole's periodic images are removed by this study's own solution of Komsa and Pasquarello's model, with the layers' calculated optical permittivities. That leaves a lone hole at its nearest interface, with the thick layer on each side going on for ever, and with any layer of under 8.5 Å between them as it is. No layer has free carriers. The defect has the lowest form that a search found near its site, from starts that were built by rule or proposed by learned potentials. It's named as it was built, and its bonds show what it became. Only a few of the added and near atoms have a hole. Most near ones were picked for a bond to an added atom or for the largest change of their potential in our DFT code, so they aren't typical. Each charge has the spin that a search for lower electronic states found in our DFT code, and keeps it with the hole. Of the charges that stayed at the defect, those given are up to three that HSE06 has lowest as the Fermi level crosses the upper half of the gap of β-Ga₂O₃, with the one at its top, and the neutral one of a bare O vacancy. None under −4 was tried, and those over +4 only for some impurities and added protons. The defect's own images are removed by that model too, with static permittivities, and its cell is lined up with the clean stack at the far atoms. Each binding energy is calculated as a difference from the same line in a gas. A shift uses no measured value. The valence edge of β-Ga₂O₃ is its bulk's, at the layer's middle in the clean stack, in each functional's own bands, and a crystal's includes spin–orbit coupling. Its distance from this cell's last filled level is our DFT code's, with r²SCAN's for PBEsol. A measurement from the Fermi level is higher by that level's height over the edge. Against measurements, this study's HSE06 values (r²SCAN's at metals) were off on average by 0.32 eV (28.4%) in 55 shifts of atoms at interfaces or defects (with the right sign in 50 of the 51 of 0.3 eV or more), 0.33 eV (12.1%) in 16 shifts between layers (with the right sign in 16 of the 16 of 0.3 eV or more) and 0.42 eV (42% of a typical shift of 1 eV) in 38 lines counted from another element's or from a metal's Fermi level. Our marks are 25% with nine right signs in ten for each of the first two groups, and 0.5 eV for the third. By those, the first misses. Without GeO₂'s values, whose miss led us to change Ge's PAW file, the first group was 0.29 eV (26.6%) off, and the first misses. 49 more measured values have no calculated one. A measured peak's assignment to a bonding is itself often inferred, and some were measured on another shell, as Ga's and Ge's 3d. Of the shifts in the first two groups, Ga's 6 were 0.39 eV (55%) off, too small. As a test of the frozen core, HSE06's shifts between gas molecules were set against all-electron ΔSCF in PySCF: Ga 2p was, on average over 2 shifts, 0.08 eV (5%) too large. Each value is one atom's, in one small model, and atoms of one bonding differ by a few tenths of an eV in a glass. The core is frozen but for the hole."], "members": [{"member": "a vacancy of O, with F (built at O145), 1.1 Å into the β-Ga₂O₃ from interface 1: Ga57, bonded to the added F, with bonds to three O and one F", "HSE06": 1.09, "r²SCAN": 1.06, "PBEsol": 0.96}, {"member": "a vacancy of O, with H (built at O145), 1.0 Å into the β-Ga₂O₃ from interface 1: Ga56, bonded to the added H, with bonds to three O and one H", "HSE06": 0.84, "r²SCAN": 0.8, "PBEsol": 0.73}, {"member": "a vacancy of O, with H (built at O145), 1.0 Å into the β-Ga₂O₃ from interface 1: Ga57, bonded to the added H, with bonds to three O and one H", "HSE06": 0.85, "r²SCAN": 0.81, "PBEsol": 0.73}], "agreement": {"margin": 0.1, "all methods": {"on_each_member's_sign": {"agree": 3, "disagree": 0}, "on_each_pair's_order": {"agree": 2, "disagree": 0, "too_close_to_tell": 1}}, "r²SCAN against HSE06": {"on_each_member's_sign": {"agree": 3, "disagree": 0}, "on_each_pair's_order": {"agree": 2, "disagree": 0, "too_close_to_tell": 1}, "mean_difference": -0.0367, "mean_absolute_difference_as_percent_of_the_mean_size": 4.0, "mean_absolute_difference_in_changes_between_members_as_percent_of_their_mean_size": 4.0}, "PBEsol against HSE06": {"on_each_member's_sign": {"agree": 3, "disagree": 0}, "on_each_pair's_order": {"agree": 2, "disagree": 0, "too_close_to_tell": 1}, "mean_difference": -0.12, "mean_absolute_difference_as_percent_of_the_mean_size": 12.9, "mean_absolute_difference_in_changes_between_members_as_percent_of_their_mean_size": 8.0}}}, {"quantity": "the change that the defect makes in an atom's O 1s binding energy, in eV, with the defect in charge +1", "methods_and_checks": ["XPS binding energies by ΔSCF in VASP 6.6.1, with plane waves to 420 eV and PAW potentials, in the screened hybrid HSE06, the meta-GGA r²SCAN and the GGA PBEsol, each self-consistent. A binding energy is the total energy with one core electron taken from one atom, less the ground state's, with the atoms held. The valence electrons relax about the hole. The hole is spherical and has no spin, and the other core electrons are frozen, so there are no multiplets, spin–orbit splittings, satellites or widths. The structures were relaxed beforehand in our DFT code's HSE06. The runs have the one k-point (¼, ¼, ¼). The electron leaves the cell, and the hole's periodic images are removed by this study's own solution of Komsa and Pasquarello's model, with the layers' calculated optical permittivities. That leaves a lone hole at its nearest interface, with the thick layer on each side going on for ever, and with any layer of under 8.5 Å between them as it is. No layer has free carriers. The defect has the lowest form that a search found near its site, from starts that were built by rule or proposed by learned potentials. It's named as it was built, and its bonds show what it became. Only a few of the added and near atoms have a hole. Most near ones were picked for a bond to an added atom or for the largest change of their potential in our DFT code, so they aren't typical. Each charge has the spin that a search for lower electronic states found in our DFT code, and keeps it with the hole. Of the charges that stayed at the defect, those given are up to three that HSE06 has lowest as the Fermi level crosses the upper half of the gap of β-Ga₂O₃, with the one at its top, and the neutral one of a bare O vacancy. None under −4 was tried, and those over +4 only for some impurities and added protons. The defect's own images are removed by that model too, with static permittivities, and its cell is lined up with the clean stack at the far atoms. Each binding energy is calculated as a difference from the same line in a gas, and put on an absolute scale by the measured O 1s at 539.9 eV in H₂O (as given in Huang, J. Chem. Theory Comput., 20, 7990, 2024). A shift uses no measured value. The valence edge of β-Ga₂O₃ is its bulk's, at the layer's middle in the clean stack, in each functional's own bands, and a crystal's includes spin–orbit coupling. Its distance from this cell's last filled level is our DFT code's, with r²SCAN's for PBEsol. A measurement from the Fermi level is higher by that level's height over the edge. Against measurements, this study's HSE06 values (r²SCAN's at metals) were off on average by 0.32 eV (28.4%) in 55 shifts of atoms at interfaces or defects (with the right sign in 50 of the 51 of 0.3 eV or more), 0.33 eV (12.1%) in 16 shifts between layers (with the right sign in 16 of the 16 of 0.3 eV or more) and 0.42 eV (42% of a typical shift of 1 eV) in 38 lines counted from another element's or from a metal's Fermi level. Our marks are 25% with nine right signs in ten for each of the first two groups, and 0.5 eV for the third. By those, the first misses. Without GeO₂'s values, whose miss led us to change Ge's PAW file, the first group was 0.29 eV (26.6%) off, and the first misses. 49 more measured values have no calculated one. A measured peak's assignment to a bonding is itself often inferred, and some were measured on another shell, as Ga's and Ge's 3d. Of the shifts in the first two groups, O's 12 were 0.50 eV (32.1%) off. As a test of the frozen core, HSE06's shifts between gas molecules were set against all-electron ΔSCF in PySCF: O 1s was, on average over 15 shifts, 0.02 eV (1%) off. Each value is one atom's, in one small model, and atoms of one bonding differ by a few tenths of an eV in a glass. The core is frozen but for the hole."], "members": [{"member": "a vacancy of O, with F (built at O145), 1.1 Å into the β-Ga₂O₃ from interface 1: O136, 2.9 Å from the defect's centre, with bonds to three Ga", "HSE06": 0.58, "r²SCAN": 0.57, "PBEsol": 0.52}, {"member": "a vacancy of O, with H (built at O145), 1.0 Å into the β-Ga₂O₃ from interface 1: O99, 2.9 Å from the defect's centre, with bonds to three Ga", "HSE06": 0.39, "r²SCAN": 0.38, "PBEsol": 0.36}], "agreement": {"margin": 0.1, "all methods": {"on_each_member's_sign": {"agree": 2, "disagree": 0}, "on_each_pair's_order": {"agree": 1, "disagree": 0}}, "r²SCAN against HSE06": {"on_each_member's_sign": {"agree": 2, "disagree": 0}, "on_each_pair's_order": {"agree": 1, "disagree": 0}, "mean_difference": -0.01, "mean_absolute_difference_as_percent_of_the_mean_size": 2.1, "mean_absolute_difference_in_changes_between_members_as_percent_of_their_mean_size": 0.0}, "PBEsol against HSE06": {"on_each_member's_sign": {"agree": 2, "disagree": 0}, "on_each_pair's_order": {"agree": 1, "disagree": 0}, "mean_difference": -0.045, "mean_absolute_difference_as_percent_of_the_mean_size": 9.3, "mean_absolute_difference_in_changes_between_members_as_percent_of_their_mean_size": 15.8}}}]}